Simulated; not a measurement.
{"formula": "Ca5TeSe4", "space_group": "I4/m", "property": "electronic permittivity and Born charges", "method": {"name": "HSE06 perturbation theory, with the ions held, on the structure from r²SCAN+rVV10", "program": "dft", "known_error": "In our tests of HSE06 on 19 crystals without moments, the electronic permittivity was typically 2% from the measured one, and at worst 35% too low."}, "notes": ["The indices and the reflectance, at normal incidence, hold well below the gap and above the vibrations, and the polarisability is by Clausius and Mossotti's relation.", "Tensors have x along a and y in the plane of a and b, and a Born tensor is that of the atom at its site's listed position, with a row for each direction of the field. An element's sites are numbered in the structure's order.", "The structure's stability wasn't tested in HSE06.", "The values leave out spin–orbit coupling.", "The remaining notes are on the crystal's structure and ground state.", "The gap in r²SCAN+rVV10 is typically 20 to 30% too narrow, by our tests.", "With spin–orbit coupling a gap in r²SCAN+rVV10 is usually too narrow, so it needn't be nearer the real one than the gap without."], "structure": {"cell": {"a": 9.48, "c": 6.014}, "sites": [["Ca", "2a", 0, 0, 0], ["Ca", "8h", 0.1897, 0.3952, 0], ["Te", "2b", 0, 0, 0.5], ["Se", "8h", 0.1026, 0.6991, 0]], "relaxed_in": "r²SCAN+rVV10", "starting_structure": "a calculated one from the Alexandria database"}, "values": {"electronic_permittivity": 5.17, "refractive_index": 2.27, "principal_refractive_indices": [2.273, 2.273, 2.273], "birefringence": 0.0, "reflectance_below_the_gap": 0.151, "electronic_polarisability_Å3_per_formula_unit": 37.5, "electronic_permittivity_tensor": [[5.17, 0, 0], [0, 5.17, 0], [0, 0, 5.17]], "born_charges_e": [{"site": "Ca1", "mean": 2.3, "tensor": [[2.24, 0, 0], [0, 2.24, 0], [0, 0, 2.41]]}, {"site": "Ca2", "mean": 2.32, "tensor": [[2.36, 0.02, 0], [0.03, 2.32, 0], [0, 0, 2.29]]}, {"site": "Te", "mean": -2.11, "tensor": [[-2.08, -0.01, 0], [0.01, -2.08, 0], [0, 0, -2.16]]}, {"site": "Se", "mean": -2.37, "tensor": [[-2.38, 0, 0], [-0.01, -2.38, 0], [0, 0, -2.35]]}]}, "ground_state": {"method": "r²SCAN+rVV10", "program": "dft", "energy_above_hull_meV_per_atom": 20, "magnetic_order": "none"}, "run_times": {"this_property": ["HSE06 single point (10 atoms, 3×3×3 k-mesh): 25 s on 16 vCPUs (Intel Xeon).", "HSE06 DFPT permittivity and Born charges with their ground state (10 atoms, 3×3×3 k-mesh, further k-points of its own for the field's response): 64 s on 16 vCPUs (AMD EPYC).", "Together these used 24 vCPU-minutes."]}}